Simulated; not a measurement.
{"formula": "C4H10CaN2O5", "space_group": "P-1", "property": "orbital make-up of the electronic states", "method": {"name": "r²SCAN+rVV10, with Löwdin's projections of the states", "program": "our DFT code", "known_error": "In our tests on 61 crystals, our DFT code and VASP agreed within 0.05 eV on a centre and 1 point on a share nine times in ten, but another choice of orbitals often changes a share by 10 to 60% of itself, and typically moves a centre by 0.1 eV, or by 0.3 for an early metal's d and 0.7 for a metal's p."}, "notes": ["Our DFT code projects the states on free atoms' orbitals, made orthogonal by Löwdin's method, and our own script averages over energy, so counts and shares are approximate.", "A shell's centre is the mean energy of the middle 80% of its filled states, over all its element's atoms, and its marks are the means around their 10% and 90% points. Its count includes its share of the bonds, so a formally empty shell has one too.", "What a shell has below the lowest energy that is counted, as in the 2s bands of N, O and F, is left out, so its count can be short.", "Energies are from the valence-band top, and states are counted down to −12 eV. A shell may have gaps between its marks, so its centre is a mean and needn't be a level. Weight in a distant band can pull a mark far out, and the centre too.", "The shares of the highest filled and the lowest empty state are means over any states that are degenerate with them. Those within 0.3 eV can differ, since a flatter band nearby can outweigh that state.", "The rest of the states lies in shells that aren't named, such as most elements' outer s, or in no orbital, as between the atoms. Most metals' empty p shells aren't projected on, so their neighbours' counts and shares take in part of that weight.", "The empty d shell of Ca is projected on for the shares, and not for the counts.", "The d shell of Ca is wide enough to take in part of the neighbours' states, so its weight in the filled states can be too high.", "The remaining notes are on the crystal's structure and ground state.", "The gap in r²SCAN+rVV10 is typically 20 to 30% too narrow, by our tests."], "structure": {"cell": {"a": 6.417, "b": 7.662, "c": 8.013, "alpha": 79.03, "beta": 80.83, "gamma": 72.04}, "sites": [["Ca", "2i", 0.1861, 0.1227, 0.0542], ["C", "2i", 0.015, 0.815, 0.3429], ["C", "2i", 0.2055, 0.8171, 0.4339], ["C", "2i", 0.3928, 0.7367, 0.8728], ["C", "2i", 0.4149, 0.3907, 0.225], ["O", "2i", -0.0034, 0.1083, 0.8104], ["O", "2i", 0.1173, 0.2693, 0.5716], ["O", "2i", 0.208, 0.7055, 0.8827], ["O", "2i", 0.2614, 0.3533, 0.8231], ["O", "2i", 0.4274, 0.8649, 0.9315], ["N", "2i", 0.1971, 0.3823, 0.2026], ["N", "2i", 0.3203, 0.951, 0.3446], ["H", "2i", 0.1195, 0.5019, 0.1305], ["H", "2i", 0.1084, 0.3767, 0.3199], ["H", "2i", 0.1426, 0.839, 0.5657], ["H", "2i", 0.2089, 0.343, 0.7166], ["H", "2i", 0.24, 0.4845, 0.8299], ["H", "2i", 0.3159, 0.6751, 0.4431], ["H", "2i", 0.3104, 0.0477, 0.4187], ["H", "2i", 0.4302, 0.5317, 0.1921], ["H", "2i", 0.4426, 0.3471, 0.3601], ["H", "2i", 0.4817, 0.8878, 0.3123]], "relaxed_in": "r²SCAN+rVV10", "starting_structure": "a measured one from the Crystallography Open Database"}, "values": {"filled_shells": {"C 2p": {"electrons_per_atom": 2.2, "centre_eV": -5.21, "lower_mark_eV": -7.4, "upper_mark_eV": -1.9}, "O 2p": {"electrons_per_atom": 4.8, "centre_eV": -3.06, "lower_mark_eV": -7.1, "upper_mark_eV": -0.7}, "N 2p": {"electrons_per_atom": 4.0, "centre_eV": -3.9, "lower_mark_eV": -7.3, "upper_mark_eV": -0.3}, "H 1s": {"electrons_per_atom": 0.5, "centre_eV": -5.46, "lower_mark_eV": -7.9, "upper_mark_eV": -2.4}}, "shares_within_0.3_eV_of_the_valence_band_top_percent": {"N 2p": 38, "O 2p": 37, "C 2p": 10, "H 1s": 4, "Ca 3d": 3, "the rest": 7}, "shares_within_0.3_eV_of_the_conduction_band_bottom_percent": {"C 2p": 41, "O 2p": 25, "H 1s": 17, "Ca 3d": 5, "the rest": 10}, "shares_of_the_highest_filled_state_percent": {"O 2p": 44, "N 2p": 33, "C 2p": 11, "H 1s": 4, "Ca 3d": 2, "the rest": 6}, "shares_of_the_lowest_empty_state_percent": {"C 2p": 45, "O 2p": 25, "H 1s": 14, "Ca 3d": 8, "the rest": 7}}, "ground_state": {"method": "r²SCAN+rVV10", "program": "our DFT code", "energy_above_hull_meV_per_atom": 86, "magnetic_order": "none"}, "notes_on_the_results": {"notes": ["The remaining notes are on the crystal's structure and ground state.", "Its volume ends 7% smaller than in the measured structure from which it began. The calculation leaves out thermal and zero-point expansion."]}, "run_times": {"this_property": ["Our DFT code, r²SCAN+rVV10 single point with density of states, 2 runs (44 atoms, 4×4×4 k-mesh, 504-point k-mesh for the density of states): 88 to 90 s each on 16 vCPUs (AMD EPYC).", "Of these, the runs added for the analysis of the shells (methods run: r²SCAN+rVV10) used 23 vCPU-minutes.", "Of these, the runs added for the analysis of the band edges (methods run: r²SCAN+rVV10) used 24 vCPU-minutes.", "A calculation may also rest on runs that weren't added for it."]}}